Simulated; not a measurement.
{"property": "binding energies and charge levels of a defect pair", "host": "wurtzite AlN", "formula": "AlN", "space_group": "P6_3mc", "defect": "B on a site of Al next to an interstitial N", "symbol": "B_Al–N_i", "method": "The defects' values and the gaps are calculated by DFT, and not measured. The main ones are the hybrid HSE06's, with PBE0's and r²SCAN's beside them where those were obtained. The program is the DFT code, a plane-wave PAW code, at 420 eV, with one mean-value k-point in each supercell. In every functional the cell is held at r²SCAN's lattice, and the host's sites and the distances between them are r²SCAN's. At each charge r²SCAN relaxed many starts in the small cell (sites, bonds made or broken, spins and random moves), and the best of those in the main cell. HSE06 then relaxed the best few at the charges that might be stable, with further starts where a carrier might settle on one atom. PBE0, whose gap is wider, relaxed HSE06's lowest states again. Charged cells have Kumagai and Oba's correction (Phys. Rev. B 89, 195205), by our own code, with the static permittivity. Band edges are the perfect crystal's in the same functional, a hybrid's from a coarse mesh plus r²SCAN's change to a fine one, and they aren't shifted to the measured gap. As a check of the size, r²SCAN's lowest structures were relaxed again in the large cell. There is no spin–orbit coupling, dispersion term or vibrational energy. Each run's spin is collinear and fixed. Open shells with no net spin were tried only on dangling bonds in a covalent crystal, or where some moments had turned over by themselves. Holes on separate anions were mostly tried only with parallel spins, so their net spin is undecided.", "known_error": "Against 60 measured levels of pairs, most of them in Si and none a deep one in an oxide, this method's HSE06 missed by 0.09 eV on average and by at most 0.42, so close levels or spins may be in the wrong order, and 14 of the 60 came out metastable or at or beyond a band's edge. Against 18 measured binding energies HSE06 missed by 0.21 eV on average and by at most 0.74, nearly always binding too strongly. Other functionals' values weren't checked against measurements. Levels in wide-gap oxides and nitrides are probably less sure, since they move with the share of exact exchange. The large cell moved about 95% of r²SCAN's levels and bindings by 0.09 eV or less, though it tends to move a layered host's further. Searching 61 defects again, with three times the random moves, found a lower state in HSE06 for 5 of them, by 0.2 to 0.5 eV, and at 7 of 183 stable charges.", "definitions": "The two parts are nearest neighbours of their kinds of site, and an interstitial lies beside its partner or on an atom beside it. A binding energy is the separate parts' energy less the pair's, so it's positive where they attract. At a fixed charge the parts share it in the cheapest way that their counted states allow, which may leave a hole (h⁺) or an electron (e⁻) to the crystal. At a given Fermi level each has its own stable charge, and electrons come and go at that level. A neutral defect is the lowest of its neutral state and its charged ones with their carriers given to the crystal, at the band's edge or self-trapped. Each charge has the lowest sites, shape and spin that were found for it, so a level may join states on unlike sites. Levels are thermodynamic. Stable charges, structures and unlabelled values are HSE06's. A level at or just beyond an edge is of a localised state, and may lie inside the real gap, above all where HSE06's is too narrow. Another functional's values are for the same charges, from its own valence band, and may lie outside its own gap. They're left out where no such state was obtained in it, or its lowest isn't counted. A state isn't counted if a carrier has over 30% of its weight spread on the far half of the atoms, so shallow, hydrogen-like levels are missing, and such a donor or acceptor shows as charged across the gap. Nor is one in which the host breaks down at an extreme charge, by joining its anions with more holes than the parts bring or by further atoms leaving their sites, though most that have a milder charge's shape do count, as do most pairs with v_O at +2. Such states weren't searched in full. A state's energy is its cell's less the perfect cell's, with its electrons exchanged at the valence band's top and no reservoir for its atoms. Its nearest atoms are in Å from its middle. An atom's moment is the spin in its share of the cell, which can be a neighbour's dangling bond's. A small v is a vacancy.", "notes_with_values_in_HSE06_unless_they_name_another_method": ["Some of these results are doubtful; see the notes after them."], "band_gap_eV": {"HSE06": 5.6, "PBE0": 6.32, "r2SCAN": 4.88}, "binding_energies": {"at_fixed_charge": [{"reaction": "B_Al(+1) + N_i(+2) → B_Al–N_i(+3)", "binding_eV": {"HSE06": 1.74, "PBE0": 1.73, "r2SCAN": 1.56, "r2SCAN_in_the_large_cell": 1.51}}, {"reaction": "B_Al(+1) + N_i(+1) → B_Al–N_i(+2)", "binding_eV": {"HSE06": 1.88, "PBE0": 1.87, "r2SCAN": 1.69, "r2SCAN_in_the_large_cell": 1.66}}, {"reaction": "B_Al(0) + N_i(+1) → B_Al–N_i(+1)", "binding_eV": {"HSE06": 1.15, "PBE0": 1.15, "r2SCAN": 1.16, "r2SCAN_in_the_large_cell": 1.13}}, {"reaction": "B_Al(0) + N_i(0) → B_Al–N_i(0)", "binding_eV": {"HSE06": 1.74, "PBE0": 1.74, "r2SCAN": 1.74, "r2SCAN_in_the_large_cell": 1.72}}, {"reaction": "B_Al(0) + N_i(-1) → B_Al–N_i(-1)", "binding_eV": {"HSE06": 1.7, "PBE0": 1.7, "r2SCAN": 1.7, "r2SCAN_in_the_large_cell": 1.66}}, {"reaction": "B_Al(0) + N_i(-3) → B_Al–N_i(-3)", "binding_eV": {"HSE06": 1.51, "PBE0": 1.52, "r2SCAN": 1.57, "r2SCAN_in_the_large_cell": 1.65}}], "by_fermi_level_in_HSE06": [{"fermi_level": "the valence band's top", "reaction": "B_Al(+1) + N_i(+3) + e⁻ → B_Al–N_i(+3)", "binding_eV": {"HSE06": 1.64}}, {"fermi_level": "mid-gap", "reaction": "B_Al(0) + N_i(-1) → B_Al–N_i(-1)", "binding_eV": {"HSE06": 1.7}}, {"fermi_level": "the conduction band's bottom", "reaction": "B_Al(0) + N_i(-3) → B_Al–N_i(-3)", "binding_eV": {"HSE06": 1.51}}], "between_neutral_defects_in_HSE06": {"binding_eV": {"HSE06": 1.74}, "with_their_carriers_in_the_crystal": []}}, "stable_charges_in_HSE06": [3, 2, 1, 0, -1, -3], "charge_transition_levels": [{"transition": "(+3/+2)", "above_valence_band_eV": {"HSE06": 0.38, "PBE0": 0.75, "r2SCAN": -0.16, "r2SCAN_in_the_large_cell": -0.19}, "below_conduction_band_in_HSE06_eV": 5.22}, {"transition": "(+2/+1)", "above_valence_band_eV": {"HSE06": 1.27, "PBE0": 1.65, "r2SCAN": 0.57, "r2SCAN_in_the_large_cell": 0.58}, "below_conduction_band_in_HSE06_eV": 4.33}, {"transition": "(+1/0)", "above_valence_band_eV": {"HSE06": 1.63, "PBE0": 2.01, "r2SCAN": 1.12, "r2SCAN_in_the_large_cell": 1.12}, "below_conduction_band_in_HSE06_eV": 3.97}, {"transition": "(0/-1)", "above_valence_band_eV": {"HSE06": 2.75, "PBE0": 3.13, "r2SCAN": 2.18, "r2SCAN_in_the_large_cell": 2.19}, "below_conduction_band_in_HSE06_eV": 2.85}, {"transition": "(-1/-3)", "above_valence_band_eV": {"HSE06": 5.11, "PBE0": 5.49, "r2SCAN": 4.47, "r2SCAN_in_the_large_cell": 4.43}, "below_conduction_band_in_HSE06_eV": 0.49}], "levels_of_metastable_charges_between": [{"transition": "(-2/-3)", "above_valence_band_eV": {"HSE06": 4.21, "r2SCAN": 3.76}, "below_conduction_band_in_HSE06_eV": 1.39}], "parts_alone": {"B_Al": {"stable_charges_in_HSE06": [1, 0], "charge_transition_levels": [{"transition": "(+1/0)", "above_valence_band_eV": {"HSE06": 0.54, "PBE0": 0.92, "r2SCAN": 0.04, "r2SCAN_in_the_large_cell": 0.04}, "below_conduction_band_in_HSE06_eV": 5.06}]}, "N_i": {"stable_charges_in_HSE06": [3, 2, 1, 0, -1, -3], "charge_transition_levels": [{"transition": "(+3/+2)", "above_valence_band_eV": {"HSE06": 0.1, "PBE0": 0.47, "r2SCAN": -0.53, "r2SCAN_in_the_large_cell": -0.49}, "below_conduction_band_in_HSE06_eV": 5.5}, {"transition": "(+2/+1)", "above_valence_band_eV": {"HSE06": 0.52, "PBE0": 0.89, "r2SCAN": -0.03, "r2SCAN_in_the_large_cell": -0.04}, "below_conduction_band_in_HSE06_eV": 5.08}, {"transition": "(+1/0)", "above_valence_band_eV": {"HSE06": 2.23, "PBE0": 2.6, "r2SCAN": 1.7, "r2SCAN_in_the_large_cell": 1.7}, "below_conduction_band_in_HSE06_eV": 3.37}, {"transition": "(0/-1)", "above_valence_band_eV": {"HSE06": 2.71, "PBE0": 3.09, "r2SCAN": 2.13, "r2SCAN_in_the_large_cell": 2.14}, "below_conduction_band_in_HSE06_eV": 2.89}, {"transition": "(-1/-3)", "above_valence_band_eV": {"HSE06": 5.01, "PBE0": 5.4, "r2SCAN": 4.4, "r2SCAN_in_the_large_cell": 4.42}, "below_conduction_band_in_HSE06_eV": 0.58}], "levels_of_metastable_charges_between": [{"transition": "(-2/-3)", "above_valence_band_eV": {"HSE06": 4.2, "r2SCAN": 3.72}, "below_conduction_band_in_HSE06_eV": 1.39}]}}, "states": [{"method": "HSE06", "charge": 3, "stable_for_fermi_levels_eV": [0.0, 0.38], "net_spin_μB": 0, "structure": "One N lies 0.73 Å from a 4-fold site of Al, with 2 N at 1.27 to 1.34 Å and 1 B at 1.49 Å. One B lies 0.75 Å from a 4-fold site of Al, with 3 N at 1.45 to 1.49 Å. Those two atoms are 1.49 Å apart.", "energy_eV": {"HSE06": 0.329}, "of_which_Kumagai_Oba_correction_eV": 1.852, "nearest_atoms": ["N -0.54 0.31 0.41", "B 0.54 -0.31 -0.41", "N -0.37 0.22 1.67", "N -1.52 0.88 -0.29", "N 0.19 -1.70 -0.63", "N 1.56 0.69 -0.63"], "next_state_found": {"method": "HSE06", "higher_by_eV": {"HSE06": 0.02}, "net_spin_μB": 0, "structure": "One B lies 0.59 Å from a 4-fold site of Al, with 3 N at 1.52 to 1.53 Å. One N lies 0.78 Å from a 4-fold site of N, with 1 N at 1.10 Å. Those two atoms are 2.49 Å apart. Of the host's other atoms, these have drawn together: Al–N from 3.08 to 2.08 Å. Of the host's other atoms, these have drawn apart: Al–N from 1.90 to 2.81 Å and Al–N from 1.89 to 2.59 Å."}}, {"method": "HSE06", "charge": 2, "stable_for_fermi_levels_eV": [0.38, 1.27], "net_spin_μB": 1, "structure": "One B lies 0.73 Å from a 4-fold site of Al, with 3 N at 1.45 to 1.46 Å. One N lies 0.72 Å from a 4-fold site of Al, with 2 N at 1.39 to 1.40 Å and 1 B at 1.45 Å. Those two atoms are 1.45 Å apart. Its largest moments, in μB, are 0.55 on N, 0.14 on N and 0.12 on N.", "energy_eV": {"HSE06": 0.71}, "of_which_Kumagai_Oba_correction_eV": 0.826, "nearest_atoms": ["B 0.00 0.59 -0.42", "N 0.00 -0.59 0.42", "N 0.00 -0.29 1.78", "N 0.00 -1.80 -0.30", "N -1.38 1.01 -0.67", "N 1.38 1.01 -0.67", "Al 0.00 -2.01 2.59"], "next_state_found": {"method": "HSE06", "higher_by_eV": {"HSE06": 0.06}, "net_spin_μB": 1, "structure": "One B lies 0.72 Å from a 4-fold site of Al, with 3 N at 1.44 to 1.46 Å. One N lies 0.72 Å from a 4-fold site of Al, with 2 N at 1.39 Å and 1 B at 1.44 Å. Those two atoms are 1.44 Å apart. Its largest moments, in μB, are 0.57 on N, 0.13 on N and 0.13 on N."}}, {"method": "HSE06", "charge": 1, "stable_for_fermi_levels_eV": [1.27, 1.63], "net_spin_μB": 2, "structure": "One B lies on a 4-fold site of Al, with 4 N at 1.61 to 1.63 Å. One N lies 0.73 Å from a 4-fold site of N, with 1 N at 1.26 Å, 1 B at 1.62 Å and 1 Al at 2.02 Å. Those two atoms are 1.62 Å apart. Of the host's other atoms, these have drawn apart: Al–N from 1.90 to 2.52 Å. Its largest moments, in μB, are 0.83 on N and 0.74 on N.", "energy_eV": {"HSE06": 1.982}, "of_which_Kumagai_Oba_correction_eV": 0.205, "nearest_atoms": ["N 0.00 -0.69 -0.42", "B 0.00 0.69 0.42", "N 0.00 -1.84 0.12", "N -1.38 1.31 -0.12", "N 1.38 1.31 -0.12", "N 0.00 0.42 2.03", "Al 0.00 -1.30 -2.34"], "next_state_found": {"method": "HSE06", "higher_by_eV": {"HSE06": 0.06}, "net_spin_μB": 0, "structure": "One B lies 0.66 Å from a 4-fold site of Al, with 3 N at 1.46 to 1.49 Å. One N lies 0.88 Å from a 4-fold site of Al, with 1 B at 1.46 Å and 2 N at 1.52 to 1.54 Å. Those two atoms are 1.46 Å apart."}}, {"method": "HSE06", "charge": 0, "stable_for_fermi_levels_eV": [1.63, 2.75], "net_spin_μB": 1, "structure": "One B lies 0.36 Å from a 4-fold site of Al, with 4 N at 1.50 to 1.64 Å. One N lies between the sites, with 1 N at 1.35 Å, 1 B at 1.50 Å and 3 Al at 2.07 to 2.29 Å. Those two atoms are 1.50 Å apart. Its largest moments, in μB, are 0.57 on N and 0.24 on N.", "energy_eV": {"HSE06": 3.615}, "of_which_Kumagai_Oba_correction_eV": 0, "nearest_atoms": ["N -0.65 0.37 0.00", "B 0.65 -0.37 0.00", "N -1.43 0.83 -1.00", "N 1.83 0.53 -0.70", "N 0.64 -0.37 1.64", "N 0.47 -1.85 -0.70", "Al -1.06 0.61 2.02", "Al -2.85 -0.22 -0.20", "Al -1.23 2.58 -0.20"], "next_state_found": {"method": "HSE06", "higher_by_eV": {"HSE06": 0.2}, "net_spin_μB": 1, "structure": "One B lies on a 4-fold site of Al, with 4 N at 1.55 to 1.64 Å. One N lies 0.74 Å from a 4-fold site of N, with 1 N at 1.34 Å, 1 B at 1.55 Å and 1 Al at 1.92 Å. Those two atoms are 1.55 Å apart. Of the host's other atoms, these have drawn together: Al–N from 3.08 to 2.16 Å. Of the host's other atoms, these have drawn apart: Al–N from 1.90 to 2.68 Å. Its largest moments, in μB, are 0.62 on N and 0.20 on N."}}, {"method": "HSE06", "charge": -1, "stable_for_fermi_levels_eV": [2.75, 5.11], "net_spin_μB": 0, "structure": "One N lies between the sites, with 1 B at 1.47 Å, 1 N at 1.47 Å and 3 Al at 1.97 to 2.16 Å. One B lies 0.32 Å from a 4-fold site of Al, with 4 N at 1.47 to 1.69 Å. Those two atoms are 1.47 Å apart.", "energy_eV": {"HSE06": 6.364}, "of_which_Kumagai_Oba_correction_eV": 0.196, "nearest_atoms": ["N -0.64 0.36 0.02", "B 0.64 -0.36 -0.02", "N -1.45 0.84 -1.10", "N 0.69 -0.40 1.62", "N 1.89 0.50 -0.74", "N 0.52 -1.89 -0.74", "Al -1.01 0.59 1.94", "Al -2.68 -0.24 -0.23", "Al -1.14 2.45 -0.23"]}, {"method": "HSE06", "charge": -2, "stable_for_fermi_levels_eV": null, "net_spin_μB": 1, "structure": "One N lies between the sites, with 1 B at 1.39 Å, 2 Al at 1.97 to 2.06 Å and 3 N at 2.11 to 2.48 Å. One B lies 0.33 Å from a 4-fold site of Al, with 3 N at 1.39 to 1.57 Å. Those two atoms are 1.39 Å apart. Of the host's other atoms, these have drawn together: N–Al from 3.08 to 2.01 Å. Its largest moments, in μB, are 0.43 on N and 0.34 on N.", "energy_eV": {"HSE06": 12.375}, "of_which_Kumagai_Oba_correction_eV": 0.796}, {"method": "HSE06", "charge": -3, "stable_for_fermi_levels_eV": [5.11, 5.6], "net_spin_μB": 0, "structure": "One N lies between the sites, with 5 Al at 1.78 to 2.22 Å. One N lies between the sites, with 1 B at 1.38 Å, 3 Al at 2.04 to 2.06 Å and 3 N at 2.43 to 2.58 Å. One B lies on a 4-fold site of Al, with 3 N at 1.38 to 1.58 Å. A 4-fold site of N is empty, 1.35 Å from the N, 1.13 Å from the N and 1.97 Å from the B. Of the host's other atoms, these have drawn together: N–Al from 3.08 to 2.04 Å.", "energy_eV": {"HSE06": 16.581}, "of_which_Kumagai_Oba_correction_eV": 1.664, "nearest_atoms": ["N -1.32 0.76 -0.84", "N 0.26 -0.16 0.76", "B 1.36 -0.79 0.22", "N 2.66 0.02 -0.14", "N 1.32 -2.32 -0.15", "Al -0.35 1.78 0.42", "Al -1.71 -0.59 0.41", "Al -0.41 0.24 -2.27", "Al -0.21 0.12 2.73", "Al -3.21 0.22 -1.87", "Al -1.79 2.68 -1.86", "N -3.57 0.16 -0.01", "N -1.92 3.01 0.00", "N -0.24 2.05 -2.81", "N -1.89 -0.81 -2.82", "N 1.35 -0.78 3.11"], "next_state_found": {"method": "HSE06", "higher_by_eV": {"HSE06": 0.22}, "net_spin_μB": 0, "structure": "One B lies 0.72 Å from a 4-fold site of Al, with 3 N at 1.37 to 1.56 Å and 2 Al at 2.40 Å. One N lies between the sites, with 1 B at 1.37 Å, 4 Al at 2.01 to 2.14 Å and 5 N at 2.35 to 2.49 Å. Those two atoms are 1.37 Å apart. Of the host's other atoms, these have drawn together: Al–N from 3.08 to 1.88 Å."}}], "search": {"charges_tried": [-5, -4, -3, -2, -1, 0, 1, 2, 3, 4, 5], "r2SCAN_relaxations_in_the_small_cell": 712, "r2SCAN_relaxations_in_the_main_cell": 85, "HSE06_relaxations": 32}, "host_crystal": {"lattice": "relaxed in r²SCAN", "primitive_cell_Å": ["3.1066 0.0000 0.0000", "-1.5533 2.6904 0.0000", "0.0000 0.0000 4.9785"], "atoms_Å": ["Al 0.0000 1.7936 0.0010", "Al 1.5533 0.8968 2.4902", "N 0.0000 1.7936 1.9008", "N 1.5533 0.8968 4.3900"], "static_permittivity_in_r2SCAN_xx_yy_zz": [7.7, 7.7, 9.1], "supercells": {"small": {"atoms": 72, "nearest_image_Å": 9.6}, "main": {"atoms": 160, "nearest_image_Å": 12.4, "matrix": [[-4, 0, 0], [1, -2, 2], [2, 5, 0]], "k_point": [0.188, 0.145, 0.25]}, "large": {"atoms": 320, "nearest_image_Å": 15.9}}}, "notes_on_the_results": {"notes_with_values_in_HSE06_unless_they_name_another_method": ["B_Al–N_i(+1) has another spin within 0.1 eV, so its spin is undecided.", "B_Al–N_i(-3) has more of the host's atoms off their sites than at -1, so its further carriers may be held by the rearranged host as much as by the defect.", "B_Al–N_i(-3) fits a point charge poorly, so its correction may be off by 0.2 eV, by a rough estimate."]}, "run_times": ["search of many r²SCAN relaxations, four at a time, in the small cell, 15 runs (72 to 73 atoms): 461 to 963 s each on 16 vCPUs (AMD EPYC, Intel Xeon).", "r²SCAN relaxation, in the main cell, 86 runs: 26 to 309 s each on 8 vCPUs (AMD EPYC, Intel Xeon).", "HSE06 band edges, in the primitive cell (4 atoms): 8 s on 32 vCPUs (AMD EPYC).", "r²SCAN band edges, in the primitive cell, 2 runs (4 atoms): 6 to 10 s each on 32 vCPUs (AMD EPYC).", "HSE06 relaxation, in the main cell, 33 runs: 5 to 16 s each on one H100.", "r²SCAN relaxation, in the large cell: 29 s on 32 vCPUs (AMD EPYC).", "r²SCAN relaxation, in the large cell, 6 runs: 5 to 7 s each on one H100.", "PBE0 relaxation, in the main cell, 7 runs: 4 to 7 s each on one H100.", "PBE0 band edges, in the primitive cell (4 atoms): 9 s on 32 vCPUs (AMD EPYC)."]}